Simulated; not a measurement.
{"material": "amorphous HfO₂", "defect": "interstitial Li", "method": "These results are calculated by density functional theory, in the hybrid HSE06 unless a key names another functional. The film is modelled by 6 periodic cells, with no surface, which were chosen from 12 for a low energy and a wide gap. First the learned potential PET-MAD-S 1.6 quenched them from the melt at about 70 K/ps, with springs to keep hot anions from pairing. r²SCAN then aged each by keeping whichever of over 100 local disturbances lowered it, and r²SCAN+rVV10 relaxed it to zero stress. Plain r²SCAN then relaxed its atoms once more. Each site is a random hollow of a cell. The film only relaxes about the defect, and isn't melted or annealed with it, so an impurity that was there during growth may be bonded otherwise. The search can move the defect by a bond or more, and to another place at each charge. Our plane-wave PAW DFT code relaxed each charge at fixed volume and spin, first in r²SCAN (500 eV) from distorted starts and from the neighbouring charges' structures, and then in HSE06 (450 eV) from the best of those, at Γ. Spin–orbit coupling and zero-point motion are left out. Charged cells have Kumagai and Oba's correction, and vertical levels that of Gake et al., both in our own code, with the film's dielectric constants from perturbation theory in r²SCAN, at Γ in one to three of its cells.", "known_error": "In our tests, mostly on vacancies, H and main-group guests in oxides and nitrides, a site's thermodynamic level in HSE06 moved by 0.05 eV in VASP at the same structures (root mean square), by 0.2 in a cell four times as large, and by 0.2 with 60% more starts, which moved a mean of six sites by 0.1. Most hardly moved, and a few by 1 eV or more. Those starts moved HSE06's vertical levels by 0.4 eV, and formation energies in both HSE06 and r²SCAN by 0.2, apart from two sites in Si₃N₄. Where we compared them, HSE06's gaps of such cells lay from about 1.5 eV under measured ones (SiO₂ and AlN) to about 1 over (Nb₂O₅), so whether a level near an edge is in a real film's gap isn't settled.", "check_against_measurements": "In HSE06, eleven vertical levels in amorphous oxides were 0.9 eV from measured absorption, photoemission and detrapping energies (root mean square), which misses our bar of 0.6, though an absorption also has the attraction that these leave out. The error in a change was 1.2 eV, against 2.1 for predicting none. HSE06's thermodynamic levels in two silicate glasses failed against redox potentials in melts: under 80% of pairs were in order, and changes were worse than predicting none. A melt compensates each charge and these cells don't, and the errors follow the defect's charge, by about 1 eV for each unit.", "definitions": "A level is the Fermi level at which two relaxed charges are equal in energy, whatever barrier lies between them. A vertical level keeps the atoms of its first charge, and has no attraction between electron and hole. Each method's edges are its own highest filled and lowest empty levels of the same cell with nothing added. They can be tail states, and they and the film's own traps can lie on the miscoordinated atoms that a fast quench leaves. U is the level at which a charge gains an electron less that at which it loses one. It is given only at sites where every carrier is on or beside the defect, and the spin on the Li changes in both steps with no bond between anions made or broken, so its mean needn't be the difference of the mean levels. A carrier counts as spread if under about half of it lies in a sphere of 15 atoms' volume. So small a cell can't hold a shallow, hydrogen-like state. A state with no unpaired electron is spin-restricted. Each method has its own state of each charge, which is the lowest that it found, except that one with a spread carrier has to be 0.7 eV lower to count, and one with a carrier trapped elsewhere 0.5 eV. Charges that weren't tried can be lower, as the film itself can trap further carriers. A bond is any contact within 0.45 Å of the covalent radii's sum that no third atom bridges at over 80°. Formation energies have the Fermi level at the method's own valence edge, and exchange atoms with bcc Li. They leave out what the glass itself gained, where undoing the defect shows a gain. If the Li held all the change, its formal valence would be the charge. An atom's spin or share is that in its Voronoi cell.", "charges_tried": ["+1", "0"], "site": "4 of 6", "place_angstrom": [5.46, 9.18, 5.97], "the_host_cells_atoms_by_number_of_bonds_in_r2scan": {"Hf": {"5": 1, "6": 12, "7": 23}, "O": {"2": 1, "3": 48, "4": 23}}, "structure_before_relaxing_made_from_the_r2scan_host": {"lattice_angstrom": [[10.731, 0.354, -0.204], [0.352, 11.184, -0.263], [-0.196, -0.263, 11.079]], "positions_angstrom": {"Hf1": [8.15, 4.39, 10.36], "Hf2": [6.52, 8.17, 0.96], "Hf3": [5.05, 9.75, 4.28], "Hf4": [5.68, 4.62, 1.51], "Hf5": [9.13, 2.59, 6.93], "Hf6": [9.93, 0.0, 9.22], "Hf7": [9.82, 0.9, 3.98], "Hf8": [9.76, 9.43, 1.29], "Hf9": [4.0, 7.22, 2.78], "Hf10": [4.37, 0.43, 7.4], "Hf11": [1.1, 4.89, 3.71], "Hf12": [6.21, 9.71, 9.57], "Hf13": [2.88, 9.16, 7.96], "Hf14": [6.88, 1.65, 9.15], "Hf15": [8.8, 4.62, 2.67], "Hf16": [0.75, 5.02, 8.54], "Hf17": [2.84, 2.95, 1.49], "Hf18": [4.22, 3.53, 9.6], "Hf19": [8.93, 1.56, 1.19], "Hf20": [5.09, 0.73, 1.25], "Hf21": [7.72, 10.66, 6.11], "Hf22": [0.79, 6.07, 0.69], "Hf23": [3.02, 6.62, 5.92], "Hf24": [1.5, 8.84, 3.81], "Hf25": [3.48, 6.77, 10.52], "Hf26": [1.32, 0.41, 6.57], "Hf27": [8.81, 7.66, 9.38], "Hf28": [3.44, 3.35, 5.3], "Hf29": [8.58, 8.11, 4.08], "Hf30": [6.67, 1.88, 3.67], "Hf31": [6.2, 4.93, 4.94], "Hf32": [9.03, 5.56, 6.01], "Hf33": [1.25, 0.03, 1.23], "Hf34": [10.7, 8.42, 6.75], "Hf35": [1.67, 1.64, 9.66], "Hf36": [5.88, 6.75, 8.15], "O37": [5.63, 9.95, 0.49], "O38": [5.1, 6.67, 1.01], "O39": [7.47, 6.11, 9.5], "O40": [10.81, 1.42, 2.28], "O41": [2.19, 3.48, 8.79], "O42": [7.95, 0.95, 5.09], "O43": [9.07, 11.05, 2.36], "O44": [10.54, 1.93, 5.62], "O45": [8.76, 2.49, 3.21], "O46": [7.03, 6.04, 6.59], "O47": [2.13, 6.72, 3.82], "O48": [0.91, 9.97, 7.49], "O49": [4.83, 2.74, 2.04], "O50": [7.5, 5.55, 1.09], "O51": [7.88, 6.13, 4.14], "O52": [3.53, 10.28, 5.97], "O53": [2.49, 0.38, 8.3], "O54": [5.38, 7.78, 9.98], "O55": [5.5, 0.1, 5.78], "O56": [1.67, 4.58, 1.75], "O57": [1.22, 2.21, 0.44], "O58": [6.34, -0.13, 8.14], "O59": [2.55, 7.16, 1.2], "O60": [5.06, 2.26, 8.2], "O61": [8.18, 8.28, 2.1], "O62": [4.12, 7.58, 7.42], "O63": [6.98, 1.55, 1.65], "O64": [10.22, 4.3, 7.11], "O65": [2.44, 3.2, 3.6], "O66": [2.91, 1.73, 6.24], "O67": [9.73, 9.28, 8.5], "O68": [1.78, 5.71, 10.11], "O69": [10.23, 11.03, 0.0], "O70": [3.05, 0.75, 1.72], "O71": [9.72, 6.76, 7.74], "O72": [7.91, 3.78, 5.74], "O73": [10.1, 5.19, 10.02], "O74": [3.5, 1.85, 10.62], "O75": [8.49, 0.78, 7.7], "O76": [9.36, 9.54, 5.64], "O77": [4.84, 5.41, 3.28], "O78": [4.58, 10.01, 8.48], "O79": [1.73, 8.3, 5.84], "O80": [1.09, 10.66, 4.57], "O81": [3.34, 9.27, 3.18], "O82": [6.86, 3.97, 3.11], "O83": [3.91, 4.5, 0.41], "O84": [5.89, 0.49, 10.49], "O85": [5.64, 8.46, 2.71], "O86": [1.08, 9.51, 1.84], "O87": [5.39, 2.95, 4.89], "O88": [10.1, 4.61, 4.29], "O89": [6.19, 3.38, 10.49], "O90": [7.15, 8.39, 8.21], "O91": [10.33, 7.99, -0.09], "O92": [2.65, 8.36, 9.71], "O93": [4.42, 7.64, 4.81], "O94": [6.98, 9.12, 4.89], "O95": [10.78, 1.75, 8.21], "O96": [1.06, -0.29, 10.27], "O97": [4.49, 5.06, 6.08], "O98": [8.91, 12.51, 9.95], "O99": [8.02, 9.16, -0.31], "O100": [4.52, 5.47, 9.13], "O101": [-0.42, 8.39, 3.39], "O102": [1.52, 6.6, 7.56], "O103": [5.43, 0.21, 3.24], "O104": [2.0, 4.79, 5.6], "O105": [8.94, 3.34, 11.97], "O106": [10.29, 6.02, 2.15], "O107": [8.04, 3.32, 8.59], "O108": [10.03, 7.14, 5.25], "Li109": [5.46, 9.18, 5.97]}}, "gap_in_hse06_ev": 5.55, "gap_in_r2scan_ev": 4.42, "levels": [{"charges": "+1/0", "above_valence_edge_in_hse06_ev": 4.68, "below_conduction_edge_in_hse06_ev": 0.87, "above_valence_edge_in_r2scan_ev": 3.84, "notes_on_hse06": ["Here a carrier lies mainly on the film's atoms beyond the defect's first neighbours at charge 0, in a trap that the film has anyway or that the defect made."]}], "states_in_hse06": [{"charge": "+1", "unpaired_electrons": 0, "lowest_of_the_charges_tried_at_fermi_levels": "below 4.68 eV", "formation_energy_in_r2scan_ev": -4.16, "correction_included_in_hse06_ev": 0.13, "bonds_of_the_added_Li": "O at 1.84, O at 1.94, O at 2.08, O at 2.14 Å", "unpaired_electrons_tried_in_either_method": [0], "starts": {"HSE06": 2, "r²SCAN": 7}, "largest_force_ev_per_angstrom": 0.013, "relaxed_positions_of_atoms_that_moved_over_0.15_angstrom": {"Hf3": [5.14, 10.01, 4.12], "Hf5": [9.02, 2.66, 6.84], "Hf23": [3.01, 6.45, 5.96], "Hf26": [1.17, 0.5, 6.67], "Hf31": [5.96, 5.09, 4.86], "Hf36": [5.9, 6.65, 8.32], "O42": [8.06, 1.1, 5.12], "O46": [6.88, 6.2, 6.54], "O52": [3.99, 10.03, 5.93], "O55": [5.64, 0.37, 5.68], "O62": [4.25, 7.52, 7.33], "O66": [2.9, 1.54, 6.13], "O77": [4.65, 5.24, 3.12], "O81": [3.38, 9.14, 3.41], "O92": [2.66, 8.27, 9.56], "O93": [4.7, 7.0, 4.8], "O97": [4.38, 4.85, 6.2], "Li109": [5.83, 7.89, 5.95]}}, {"charge": "0", "unpaired_electrons": 1, "carriers": "some trapped elsewhere in the film", "lowest_of_the_charges_tried_at_fermi_levels": "above 4.68 eV", "formation_energy_in_r2scan_ev": -0.32, "bonds_of_the_added_Li": "O at 1.86, O at 1.96, O at 2.06, O at 2.15 Å", "atoms_with_most_spin": [{"atom": "Hf14", "spin": 0.29, "from_the_added_atom_angstrom": 5.7, "bonds": "O at 2.07, O at 2.07, O at 2.07, O at 2.15, O at 2.17, O at 2.37, O at 2.43 Å"}, {"atom": "Hf5", "spin": 0.23, "from_the_added_atom_angstrom": 6.6, "bonds": "O at 2.04, O at 2.08, O at 2.08, O at 2.09, O at 2.16, O at 2.41, O at 2.61 Å"}], "unpaired_electrons_tried_in_either_method": [1], "starts": {"HSE06": 3, "r²SCAN": 14}, "largest_force_ev_per_angstrom": 0.017, "relaxed_positions_of_atoms_that_moved_over_0.15_angstrom": {"Hf3": [5.17, 10.04, 4.06], "Hf5": [8.88, 2.61, 6.81], "Hf7": [9.89, 1.06, 3.95], "Hf10": [4.44, 0.35, 7.3], "Hf14": [6.94, 1.63, 8.99], "Hf20": [5.13, 0.85, 1.08], "Hf21": [7.78, 10.83, 6.06], "Hf23": [2.99, 6.43, 5.97], "Hf26": [1.11, 0.51, 6.7], "Hf28": [3.38, 3.21, 5.28], "Hf31": [5.96, 5.1, 4.87], "Hf35": [1.79, 1.52, 9.67], "Hf36": [5.92, 6.65, 8.3], "O42": [8.08, 1.13, 5.09], "O46": [6.89, 6.14, 6.56], "O52": [4.17, 9.9, 5.94], "O53": [2.54, 0.27, 8.17], "O55": [5.62, 0.42, 5.62], "O64": [10.07, 4.3, 7.1], "O66": [2.88, 1.48, 6.09], "O72": [7.77, 3.89, 5.67], "O75": [8.67, 0.65, 7.7], "O77": [4.64, 5.26, 3.12], "O79": [1.86, 8.29, 5.95], "O81": [3.38, 9.16, 3.42], "O86": [1.13, 9.59, 1.98], "O87": [5.29, 3.04, 4.75], "O92": [2.65, 8.25, 9.56], "O93": [4.68, 7.0, 4.82], "O97": [4.37, 4.84, 6.2], "O102": [1.46, 6.44, 7.5], "O103": [5.46, 0.33, 3.12], "Li109": [5.47, 8.19, 6.02]}}]}